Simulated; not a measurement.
{"formula": "LiTlSrBr4", "space_group": "P2_1/m", "property": "refractive index and optical absorption", "method": {"name": "r²SCAN with spin–orbit coupling, by independent particles, with the shift that would give HSE06's gap without the coupling, and without excitons, local fields or phonons", "program": "dft", "known_error": "In our tests it missed 15 measured gaps of compounds of Tl, Pb or Bi by 0.4 eV on average, mostly too low, and eight refractive indices were 4% too high."}, "notes": ["Each transition is smeared by 0.1 eV, which limits how well an onset is placed.", "In our tests on five halides of Tl or Pb, HSE06's gap with the coupling was 0.4 to 1.0 eV narrower than the measured one.", "The remaining notes are on the crystal's structure and ground state.", "Without spin–orbit coupling, the gap in r²SCAN+rVV10 of a halide of Tl or Pb is typically about 10% too narrow.", "With spin–orbit coupling a gap in r²SCAN+rVV10 is usually too narrow, so it needn't be nearer the real one than the gap without."], "values": {"refractive_index_at_long_wavelengths": 1.91, "electronic_permittivity": 3.65, "refractive_index_at_589_nm": 1.97, "refractive_index_at_589_nm_by_polarisation": {"along b": 1.94, "nearly perpendicular to the bc plane": 1.95, "at 6° from c": 2.01}, "birefringence_at_long_wavelengths": 0.07, "birefringence_at_589_nm": 0.077, "abbe_number": 23, "onset_of_direct_absorption_at_1_per_μm_eV": 4.71, "onset_above_band_gap_eV": 0.25, "onset_of_direct_absorption_at_10_per_μm_eV": 4.76, "direct_absorption_at_589_nm_per_μm": 0, "efficiency_of_an_ideal_solar_cell_0.5_μm_thick_by_direct_absorption_percent": 0.0}, "structure": {"cell": {"a": 7.087, "b": 7.166, "c": 8.918, "beta": 108.9}, "sites": [["Li", "2e", 0.2226, 0.25, 0.3033], ["Tl", "2e", 0.7454, 0.25, 0.9395], ["Sr", "2e", 0.7703, 0.25, 0.4429], ["Br", "2e", 0.4249, 0.25, 0.1281], ["Br", "2e", 0.4328, 0.25, 0.5858], ["Br", "4f", 0.0158, 0.0066, 0.7296]], "relaxed_in": "r²SCAN+rVV10", "starting_structure": "a calculated one from the Alexandria database"}, "ground_state": {"method": "r²SCAN+rVV10", "program": "dft", "energy_above_hull_meV_per_atom": 48, "magnetic_order": "none"}, "notes_on_the_results": {"notes": ["Every transition is moved up by 0.43 eV, which without the coupling would make the least direct gap 5.18 eV, as in HSE06. The coupling narrows r²SCAN's least direct gap by 0.46 eV, to 4.28 eV, which the shift makes 4.71 eV. It narrows r²SCAN's band gap by 0.45 eV, and the same change turns the 4.91 eV in HSE06 into 4.46 eV.", "Up to 12 eV, the mean ε₂, smoothed by 0.1 eV, has peaks of 5.3 at 6.8 eV and 3.9 at 8.9 eV.", "Without the coupling, by the same functional and shift, absorption would reach 1 per μm at 5.18 eV, which is 0.27 eV above its band gap of 4.91 eV; the index at 589 nm would be 1.95; the Abbe number would be 25.5; a film's efficiency would be 0.0%."]}, "run_times": {"this_property": ["r²SCAN single point (14 atoms, 24 k-points): 8 s on 4 vCPUs (Intel Xeon).", "r²SCAN single point (14 atoms, 96 k-points): 8 s on 16 vCPUs (Intel Xeon).", "r²SCAN single point with band energies, 2 runs (14 atoms, 24 k-points): 12 s (bands at 74 k-points) and 16 s (bands at 48 k-points) on 16 vCPUs (Intel Xeon).", "r²SCAN single point with band energies (14 atoms, 24 k-points, bands at 15 k-points): 11 s on 4 vCPUs (Intel Xeon).", "HSE06 single point with band energies (14 atoms, 18 k-points, bands at 9 k-points): 49 s on 16 vCPUs (Intel Xeon).", "r²SCAN+SOC single point with band energies (14 atoms, 24 k-points, with a search for the band edges over many further k-points): 18 s on 16 vCPUs (Intel Xeon).", "r²SCAN+SOC single point with independent-particle optics (14 atoms, 80 k-points, 640-point k-mesh for the optics, 278 bands): 11 min on 16 vCPUs (Intel Xeon).", "r²SCAN single point with independent-particle optics (14 atoms, 80 k-points, 640-point k-mesh for the optics, 139 bands): 57 s on 16 vCPUs (Intel Xeon).", "r²SCAN single point with independent-particle optics (14 atoms, 40 k-points, 139 bands, k·p interpolation between the k-points): 2.1 min on 4 vCPUs (Intel Xeon).", "Together these used 3.7 vCPU-hours."]}}